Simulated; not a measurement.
{"material": "amorphous SiO₂/largely crystalline HfO₂ with an oxide layer of 75% Dy and 25% Rb", "family": "dipole layers between amorphous silica and largely crystalline hafnia", "design": {"dopant": "Rb", "codopant": "Dy", "share": 75}, "added_cations_1e14_per_cm2": {"Dy": 5.44, "Rb": 1.81}, "method": "Learned potentials made this structure. NEP89 quenched the two films, and PET-MAD relaxed them, and then, with every mass set to 25 u, melted the middle of the stack at 5000 K, held it at 3200 K for 4.5 ps, cooled it to 1400 K in 9 ps and then to 100 K, and relaxed it. r²SCAN in our DFT code at 500 eV (PAW, Γ point, dipole correction) then relaxed it for up to 12 steps, towards 0.12 eV/Å. Atoms tagged 0 stayed where the potentials put them, and those tagged 2 moved as one body. The undoped stacks' and crystalline oxides' values were calculated beforehand in our DFT code, with the same PAW files. A threshold shift is the vacuum step of a blank, which is the same stack with a layer of HfO₂, less this stack's. The learned potential is poor for open 4f shells, so it melted Y in place of Dy, and only the DFT relaxation tells the two apart. There Dy is trivalent, with its 4f electrons held in the core, so their levels are left out of the gap.", "check_against_measurements": "This method missed its check: for six elements, differences between mean shifts were 0.32 V off, where 0.25 was allowed and predicting no change gives 0.44. That supports a large change's direction, and not its size. The other quantities are unchecked. Measured with Dy alone, in other stacks: about −0.25 V from a 1 nm cap, of which an unknown share reached the interface (Van Elshocht et al., Journal of Vacuum Science and Technology B 27, 209, 2009). No measured shift was compared for Rb.", "limits": "There is no silicon channel, gate metal or fixed charge, and the layer was put at the interface by hand. The potentials have no explicit long-range electrostatics. PET-MAD's energies favour large dipoles more than r²SCAN's do, so it probably exaggerates differences between layers. The slab's free faces can set its gap. The melt's height is fixed by an assumed volume for each oxide, which the added thickness mostly repeats.", "note": "This is one small glass. Its step scatters from glass to glass by 0.6 to 1.2 V, depending on the layer, so only the mean of many is a prediction. A state's shares are as our DFT code divides it among the atoms, and another division would give other shares.", "caution": "Some of these results are doubtful; see the notes after them.", "zero_of_the_shifts": "The blank only adds HfO₂ to HfO₂, which should shift nothing, yet its vacuum step lies 0.26 ± 0.05 V from that of the stack with no layer, for an unknown cause. So the zero of these shifts is unsure by about that much, and those from the blank were mostly more negative than the measured ones.", "threshold_shift_of_all_cells_V": {"mean": -0.789, "standard_error": 0.092, "cells": 127, "mean_from_the_stack_with_no_layer": -0.521}, "r2SCAN": {"vacuum_step_hafnia_less_silica_eV": -1.392, "slab_gap_eV": 4.4, "highest_filled_state_shares": {"O": 0.95, "Si": 0.01, "Hf": 0.02, "Dy": 0.02, "Rb": 0.0}, "lowest_empty_state_shares": {"O": 0.41, "Si": 0.0, "Hf": 0.58, "Dy": 0.01, "Rb": 0.0}, "threshold_shift_V": -0.03, "largest_force_left_eV_per_angstrom": 0.096, "dopants": {"Dy": {"effective_coordination_number": 5.43, "oxygen_bond_angstrom": 2.273, "share_of_its_oxygens_on_Si": 0.25, "share_of_its_oxygens_on_Hf": 0.79}, "Rb": {"effective_coordination_number": 9.0, "oxygen_bond_angstrom": 3.096, "share_of_its_oxygens_on_Si": 0.75, "share_of_its_oxygens_on_Hf": 0.45}}, "Si_O_Si_bridges": 44, "oxygens_on_one_Si": 9, "O_O_bonds": 0}, "structure_from_the_learned_potentials": {"cell_angstrom": [10.5, 10.5, 29.0], "elements": "O O Si O O O O O O Si Si O Si Si Si O O O Si O O O Si O O O Si Si O O Si O O O Si O Si O O Si O O O O O Si O Si O Si Si O O Si Si Si O O O O O Si O O O O Si Si O O O O Hf Hf O Hf O O Hf O Hf O O Hf Hf O Hf O Hf O O O O O O Hf O O O O O Hf O Hf O O Hf Hf O O Hf O O O O O O O O O Hf O O O O Hf O O Hf Hf Hf O O Hf O Hf Hf O O O O O Hf O O O Dy Dy Dy Dy O O O O O Rb Dy O O O Rb Dy", "tags": "100001000111110101000100000111101001000111011101100111001001000100101010111212121111222121222211111122111121212122212122121122121111222222221122111111111111111111", "positions_angstrom": [[5.192, 4.462, 10.056], [2.27, 1.735, 8.317], [4.449, 5.534, 6.12], [8.019, 7.15, 5.127], [8.524, 3.012, 6.352], [9.76, 5.646, 10.162], [5.318, 6.712, 5.379], [0.569, 9.319, 8.567], [6.514, 10.289, 7.617], [2.887, 0.804, 9.52], [2.856, 6.925, 11.887], [5.776, 8.635, 9.624], [2.058, 1.138, 12.396], [1.57, 0.118, 15.146], [6.81, 8.898, 8.435], [8.756, 0.713, 12.347], [5.598, 1.404, 5.754], [8.339, 9.038, 9.078], [6.651, 0.181, 6.019], [6.735, 7.722, 7.325], [9.37, 0.597, 7.771], [7.914, 2.745, 13.586], [8.494, 4.187, 7.464], [1.124, 5.967, 8.243], [9.398, 8.479, 6.818], [2.342, 7.92, 7.096], [1.857, 1.486, 6.73], [9.839, 3.953, 10.069], [4.236, 1.437, 10.143], [3.862, 8.138, 11.455], [8.024, 2.129, 12.064], [7.057, 4.287, 8.165], [6.328, 5.248, 12.295], [2.818, 5.676, 6.026], [5.484, 4.293, 8.509], [4.621, 3.166, 12.3], [4.62, 2.615, 6.252], [8.17, 0.663, 5.582], [8.886, 5.684, 7.048], [5.349, 8.768, 11.183], [3.697, 1.056, 12.742], [7.97, 6.828, 13.78], [1.88, 10.378, 6.498], [3.702, 5.539, 11.972], [1.001, 4.066, 10.19], [0.9, 5.677, 9.815], [4.791, 5.529, 7.715], [4.992, 4.595, 11.638], [6.422, 7.888, 12.028], [1.972, 9.331, 7.731], [1.638, 6.504, 6.776], [8.933, 3.113, 11.077], [1.359, 0.104, 13.484], [6.507, 6.659, 13.104], [9.27, 1.555, 6.448], [6.573, 7.714, 5.705], [1.738, 6.727, 10.698], [0.367, 1.914, 6.171], [4.869, 4.063, 5.52], [6.544, 1.965, 11.404], [4.868, 2.918, 7.854], [9.285, 6.987, 6.166], [3.149, 9.836, 8.723], [5.268, 6.777, 14.141], [9.59, 3.572, 8.492], [6.321, 9.27, 5.233], [4.979, 1.412, 11.618], [9.541, 9.507, 8.074], [1.876, 0.66, 10.827], [3.066, 2.214, 5.932], [2.04, 7.28, 13.234], [0.346, 6.641, 5.774], [4.963, 4.311, 19.662], [6.655, 7.065, 18.601], [8.204, 9.187, 15.304], [3.191, 0.676, 22.336], [6.759, 0.47, 20.276], [8.441, 9.767, 21.857], [5.187, 9.787, 19.795], [6.689, 7.362, 23.87], [10.055, 1.592, 17.662], [6.869, 8.483, 19.997], [1.517, 5.586, 18.121], [7.062, 9.927, 16.859], [10.19, 5.923, 22.347], [3.187, 4.549, 23.821], [8.444, 3.258, 23.443], [6.319, 7.896, 16.695], [4.942, 8.51, 23.441], [10.161, 8.581, 19.94], [1.442, 7.039, 22.055], [4.939, 1.794, 22.05], [4.941, 7.041, 22.052], [3.188, 9.8, 23.804], [1.9, 9.076, 15.477], [8.506, 9.726, 19.752], [2.731, 1.222, 15.613], [1.393, 0.699, 18.166], [3.222, 3.21, 19.111], [10.136, 0.584, 20.188], [10.189, 7.361, 23.87], [3.191, 5.922, 22.347], [3.279, 0.194, 20.044], [3.16, 6.874, 18.457], [5.237, 0.019, 17.862], [1.796, 8.3, 18.615], [6.69, 5.926, 22.344], [1.411, 4.354, 19.662], [10.194, 2.109, 23.863], [4.943, 5.593, 18.011], [8.441, 8.513, 23.442], [4.663, 7.982, 19.11], [8.446, 4.518, 21.864], [1.445, 1.793, 22.045], [1.436, 9.765, 21.857], [4.907, 3.68, 15.584], [6.693, 9.805, 23.813], [2.818, 5.24, 14.959], [4.946, 9.766, 21.858], [10.195, 4.551, 23.821], [1.284, 9.883, 19.738], [3.191, 2.106, 23.87], [6.554, 5.678, 20.201], [10.283, 5.574, 20.188], [4.936, 4.515, 21.864], [4.94, 3.258, 23.445], [8.442, 0.464, 18.042], [6.691, 4.552, 23.815], [1.762, 7.041, 15.211], [4.829, 5.703, 15.812], [8.2, 7.149, 15.742], [10.385, 3.167, 18.931], [8.439, 7.042, 22.053], [10.193, 0.674, 22.337], [6.691, 2.112, 23.866], [1.441, 8.509, 23.441], [6.691, 0.676, 22.338], [3.193, 7.359, 23.873], [10.19, 9.803, 23.812], [8.442, 1.793, 22.05], [8.297, 5.894, 18.132], [3.155, 5.666, 20.196], [1.443, 3.258, 23.443], [1.441, 4.514, 21.862], [3.394, 7.134, 16.468], [8.357, 8.439, 17.977], [3.211, 3.206, 14.16], [8.354, 4.238, 19.587], [3.421, 1.378, 17.851], [7.115, 3.278, 15.545], [5.461, 10.268, 11.716], [10.293, 6.924, 15.953], [0.157, 0.615, 15.802], [1.604, 2.594, 12.855], [9.048, 2.621, 16.344], [9.481, 8.439, 11.741], [8.848, 0.776, 14.512], [6.435, 3.242, 19.07], [6.937, 5.465, 15.826], [6.875, 0.955, 15.616], [4.628, 9.485, 14.471], [10.243, 7.026, 18.418]]}, "structure_after_r2SCAN": {"cell_angstrom": [10.5, 10.5, 29.0], "elements": "O O Si O O O O O O Si Si O Si Si Si O O O Si O O O Si O O O Si Si O O Si O O O Si O Si O O Si O O O O O Si O Si O Si Si O O Si Si Si O O O O O Si O O O O Si Si O O O O Hf Hf O Hf O O Hf O Hf O O Hf Hf O Hf O Hf O O O O O O Hf O O O O O Hf O Hf O O Hf Hf O O Hf O O O O O O O O O Hf O O O O Hf O O Hf Hf Hf O O Hf O Hf Hf O O O O O Hf O O O Dy Dy Dy Dy O O O O O Rb Dy O O O Rb Dy", "tags": "100001000111110101000100000111101001000111011101100111001001000100101010111212121111222121222211111122111121212122212122121122121111222222221122111111111111111111", "positions_angstrom": [[5.182, 4.39, 10.044], [2.27, 1.735, 8.317], [4.449, 5.534, 6.12], [8.019, 7.15, 5.127], [8.524, 3.012, 6.352], [9.905, 5.581, 10.227], [5.318, 6.712, 5.379], [0.569, 9.319, 8.567], [6.514, 10.289, 7.617], [2.943, 0.801, 9.492], [3.034, 6.772, 11.859], [5.758, 8.578, 9.58], [2.182, 1.029, 12.364], [1.871, -0.084, 15.047], [6.81, 8.898, 8.435], [8.971, 0.575, 12.182], [5.598, 1.404, 5.754], [8.337, 9.036, 9.075], [6.651, 0.181, 6.019], [6.735, 7.722, 7.325], [9.37, 0.597, 7.771], [8.155, 2.561, 13.515], [8.494, 4.187, 7.464], [1.124, 5.967, 8.243], [9.398, 8.479, 6.818], [2.342, 7.92, 7.096], [1.857, 1.486, 6.73], [9.934, 3.9, 10.048], [4.337, 1.355, 10.101], [4.025, 8.003, 11.485], [8.191, 1.979, 11.982], [7.057, 4.287, 8.165], [6.541, 5.114, 12.147], [2.818, 5.676, 6.026], [5.484, 4.293, 8.509], [4.821, 3.03, 12.28], [4.62, 2.615, 6.252], [8.17, 0.663, 5.582], [8.886, 5.684, 7.048], [5.485, 8.657, 11.164], [3.824, 0.946, 12.664], [8.26, 6.67, 13.573], [1.88, 10.378, 6.498], [3.872, 5.396, 12.024], [1.103, 3.963, 10.095], [1.021, 5.586, 9.799], [4.791, 5.529, 7.715], [5.148, 4.474, 11.628], [6.626, 7.769, 11.9], [1.972, 9.331, 7.731], [1.638, 6.504, 6.776], [9.068, 3.015, 11.036], [1.518, -0.073, 13.406], [6.776, 6.521, 12.95], [9.27, 1.555, 6.448], [6.573, 7.714, 5.705], [1.96, 6.575, 10.642], [0.367, 1.914, 6.171], [4.869, 4.063, 5.52], [6.697, 1.826, 11.348], [4.868, 2.918, 7.854], [9.285, 6.987, 6.166], [3.149, 9.836, 8.723], [5.566, 6.623, 14.014], [9.59, 3.572, 8.492], [6.321, 9.27, 5.233], [5.12, 1.294, 11.556], [9.541, 9.507, 8.074], [1.943, 0.64, 10.793], [3.066, 2.214, 5.932], [2.184, 7.106, 13.177], [0.346, 6.641, 5.774], [5.421, 4.166, 19.397], [7.089, 6.927, 18.395], [8.651, 8.995, 15.102], [3.662, 0.533, 22.061], [7.214, 0.346, 19.999], [8.912, 9.625, 21.582], [5.636, 9.667, 19.532], [7.161, 7.22, 23.596], [10.466, 1.432, 17.519], [7.306, 8.351, 19.783], [1.973, 5.48, 17.845], [7.496, 9.735, 16.623], [10.662, 5.781, 22.072], [3.658, 4.407, 23.546], [8.916, 3.116, 23.169], [6.762, 7.706, 16.469], [5.414, 8.368, 23.166], [10.629, 8.471, 19.68], [1.914, 6.897, 21.78], [5.411, 1.652, 21.776], [5.413, 6.899, 21.778], [3.66, 9.657, 23.529], [2.238, 8.891, 15.372], [8.946, 9.571, 19.497], [3.048, 1.034, 15.439], [1.871, 0.606, 17.944], [3.678, 3.098, 18.851], [10.574, 0.473, 19.882], [10.661, 7.219, 23.595], [3.662, 5.78, 22.072], [3.746, 0.087, 19.789], [3.612, 6.77, 18.23], [5.662, -0.146, 17.595], [2.255, 8.184, 18.377], [7.161, 5.783, 22.07], [1.877, 4.24, 19.39], [10.666, 1.967, 23.589], [5.379, 5.474, 17.795], [8.912, 8.371, 23.167], [5.126, 7.855, 18.876], [8.917, 4.375, 21.59], [1.916, 1.651, 21.77], [1.908, 9.623, 21.582], [5.187, 3.421, 15.553], [7.164, 9.663, 23.538], [3.129, 5.042, 14.876], [5.418, 9.624, 21.583], [10.667, 4.409, 23.547], [1.751, 9.773, 19.472], [3.662, 1.963, 23.596], [7.034, 5.513, 19.942], [10.736, 5.46, 19.916], [5.408, 4.373, 21.59], [5.412, 3.116, 23.171], [8.85, 0.279, 17.794], [7.163, 4.41, 23.54], [2.097, 6.828, 15.132], [5.182, 5.479, 15.65], [8.563, 6.926, 15.538], [10.861, 3.06, 18.713], [8.911, 6.9, 21.778], [10.664, 0.532, 22.063], [7.162, 1.97, 23.592], [1.912, 8.367, 23.167], [7.162, 0.534, 22.064], [3.665, 7.217, 23.598], [10.662, 9.661, 23.538], [8.914, 1.651, 21.776], [8.723, 5.741, 17.835], [3.623, 5.536, 19.937], [1.915, 3.116, 23.168], [1.912, 4.372, 21.587], [3.835, 6.995, 16.254], [8.777, 8.26, 17.781], [3.45, 3.012, 14.113], [8.822, 4.108, 19.292], [3.889, 1.274, 17.588], [7.437, 3.037, 15.517], [5.598, 10.155, 11.697], [10.642, 6.73, 15.787], [0.483, 0.425, 15.723], [1.725, 2.455, 12.904], [9.426, 2.491, 16.256], [9.754, 8.346, 11.643], [9.23, 0.616, 14.326], [6.88, 3.146, 18.68], [7.264, 5.241, 15.592], [7.262, 0.737, 15.388], [4.931, 9.325, 14.424], [10.669, 6.899, 18.18]]}, "notes_on_the_results": {"known_limit": "Where our DFT code holds a lanthanide's 4f shell in the core, it uses pslibrary's PAW files with an added f projector. That projector was set by agreement with VASP, so a repeat in VASP isn't wholly independent. "}, "run_times": ["melt and quench of 2 cells with the learned potential PET-MAD, 64 runs (162 atoms): 2,013 to 7,165 s each on 4 vCPUs (AMD EPYC, Intel Xeon).", "r²SCAN relaxation in our DFT code, 127 runs (162 atoms): 134 to 1,082 s each on 16 vCPUs (AMD EPYC, Intel Xeon).", "HSE06 single point in our DFT code, 4 runs (162 atoms): 441 to 840 s each on 16 vCPUs (AMD EPYC, Intel Xeon)."]}